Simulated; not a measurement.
{"formula": "Sc2H2Br3Cl", "space_group": "P3m1", "property": "spin–orbit splittings at the band edges", "method": {"name": "r²SCAN with spin–orbit coupling", "program": "dft", "known_error": "In our tests on 11 semiconductors with no atom heavier than tellurium, r²SCAN's split-off energies were typically 5% under the measured ones (in Carrier and Wei, arXiv:cond-mat/0403409), while its gaps are usually too narrow, and its spin splittings have had only one test against measurement (Sakano et al., arXiv:1205.3005)."}, "notes": ["The bands, and so the gap, were made self-consistent with spin–orbit coupling, with no atom moved.", "Coordinates of k are in the reciprocal axes of the conventional cell.", "The remaining notes are on the crystal's structure and ground state.", "The gap of a halide in r²SCAN+rVV10 is typically 25 to 35% too narrow, by our tests."], "values": {"r²SCAN_gap_without_the_coupling_eV": 2.96, "r²SCAN_gap_with_the_coupling_eV": 2.92, "valence_top_at": "near k = (0.03, 0.01, 0)", "conduction_bottom_at": "near k = (0.11, 0.11, 0)", "valence_spin_splitting_meV": 17, "valence_spin_splitting_coefficient_α_eV_Å": 0.13, "conduction_spin_splitting_meV": 10}, "structure": {"cell": {"a": 3.557, "c": 13.596}, "sites": [["Sc", "1a", 0, 0, 0], ["Sc", "1a", 0, 0, 0.4884], ["H", "1b", "1/3", "2/3", 0.4906], ["H", "1c", "2/3", "1/3", 0.9998], ["Br", "1b", "1/3", "2/3", 0.1354], ["Br", "1b", "1/3", "2/3", 0.8642], ["Br", "1c", "2/3", "1/3", 0.6248], ["Cl", "1c", "2/3", "1/3", 0.3663]], "relaxed_in": "r²SCAN+rVV10", "starting_structure": "a calculated one from the Open Quantum Materials Database"}, "ground_state": {"method": "r²SCAN+rVV10", "program": "dft", "energy_above_hull_meV_per_atom": 3, "magnetic_order": "none"}, "notes_on_the_results": {"notes": ["Without the coupling, neither edge is a threefold level that lies clear of the other bands, so no split-off energy is given.", "Spins at the valence edge: the band's two branches lie 17 meV apart. The edge lies 0.075 Å⁻¹ from Γ, where time reversal makes them meet, and 7.8 meV higher than the band there. Near Γ they part by 2αk, with a linear coefficient α of 0.13 eV Å across [0 0 1] and next to nothing along it. The spins circle round the point at right angles to k, in Rashba's pattern. Their component along any one axis makes up at most 50% of their squared length, with each direction of k weighted by its splitting squared. Rashba's pattern makes up 100% of the spins' squared length, with the same weights.", "Spins at the conduction edge: the band's two branches lie 9.6 meV apart. The edge is a valley away from the k-points at which time reversal makes them meet, so it has no linear coefficient. Of such points the band comes nearest to the edge at Γ, 39 meV higher, near which its branches part by 2αk, with α of 0.05 eV Å across [0 0 1] and next to nothing along it."]}, "run_times": {"this_property": ["r²SCAN single point, 2 runs (8 atoms): 7 s (98 k-points) and 21 s (324 k-points) on 4 vCPUs (Intel Xeon).", "r²SCAN single point with band energies, 2 runs (8 atoms, 98 k-points): 8 s (bands at 69 k-points) and 9 s (bands at 19 k-points) on 4 vCPUs (Intel Xeon).", "r²SCAN+SOC single point with band energies (8 atoms, 98 k-points, with a search for the band edges over many further k-points): 16 s on 16 vCPUs (Intel Xeon).", "Together these used 7.3 vCPU-minutes."]}}